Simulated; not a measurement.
{"formula": "RbAgS4", "space_group": "P2_12_12_1", "property": "electric field gradients and quadrupole couplings", "method": {"name": "r²SCAN+rVV10", "program": "dft", "known_error": "In our tests on 74 crystals, 83 quadrupole couplings of various elements lay typically 10% from the measured ones, and within 25% four times in five, though small ones can be far off."}, "notes": ["The gradients are for atoms at rest. Vzz is the tensor's principal value of largest size. A coupling is the size of eQVzz/h, for the isotope's tabulated quadrupole moment Q (Stone, IAEA, INDC(NDS)-0833, 2021). A site's number counts its element's sites in the structure's order.", "The remaining notes are on the crystal's structure and ground state.", "r²SCAN+rVV10 puts Cu's and Ag's filled d levels too high, so such a compound's gap is typically 0.6 to 1.1 eV too narrow, and can close."], "structure": {"cell": {"a": 5.502, "b": 8.521, "c": 12.874}, "sites": [["Rb", "4a", 0.1562, 0.0669, 0.3419], ["Ag", "4a", 0.0328, 0.1375, 0.0629], ["S", "4a", 0.064, 0.5697, 0.9144], ["S", "4a", 0.1207, 0.3676, 0.8252], ["S", "4a", 0.114, 0.6948, 0.6174], ["S", "4a", 0.2054, 0.8712, 0.1067]], "relaxed_in": "r²SCAN+rVV10", "starting_structure": "a guess, made by putting other elements into another crystal's structure, and relaxing or resizing it with learned potentials"}, "values": {"sites": {"Rb": {"Vzz_1e21_V_per_m2": -2.88, "asymmetry": 0.64, "Vzz_axis": "at 36° to its shortest bond (to S)", "isotope": "87Rb", "quadrupole_coupling_size_MHz": 9.29, "highest_NQR_line_MHz": 4.95}, "Ag": {"Vzz_1e21_V_per_m2": -6.43, "asymmetry": 0.65}, "S1": {"Vzz_1e21_V_per_m2": -27.1, "asymmetry": 0.55, "isotope": "33S", "quadrupole_coupling_size_MHz": 45.4, "highest_NQR_line_MHz": 23.8}, "S2": {"Vzz_1e21_V_per_m2": -24.0, "asymmetry": 0.62, "isotope": "33S", "quadrupole_coupling_size_MHz": 40.2, "highest_NQR_line_MHz": 21.4}, "S3": {"Vzz_1e21_V_per_m2": 23.6, "asymmetry": 0.1, "isotope": "33S", "quadrupole_coupling_size_MHz": 39.6, "highest_NQR_line_MHz": 19.8}, "S4": {"Vzz_1e21_V_per_m2": 24.0, "asymmetry": 0.37, "isotope": "33S", "quadrupole_coupling_size_MHz": 40.2, "highest_NQR_line_MHz": 20.6}}}, "ground_state": {"method": "r²SCAN+rVV10", "program": "dft", "energy_above_hull_meV_per_atom": 13, "magnetic_order": "none"}, "run_times": {"this_property": ["r²SCAN+rVV10 single point with electric field gradients (24 atoms, 60 k-points): 13 s on 16 vCPUs (AMD EPYC)."]}}